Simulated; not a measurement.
{"formula": "Rb2TcCl4F2", "space_group": "C2/m", "property": "refractive index and optical absorption", "method": {"name": "r²SCAN+rVV10 by independent particles, moved to HSE06's gap, without excitons, local fields, phonons or spin–orbit coupling", "program": "dft", "known_error": "We have no test on magnets, and in our tests on 54 other crystals with direct gaps over 1.2 eV, it missed the refractive index measured below the gap by 3% on average."}, "notes": ["In a magnet one shift for all transitions is crude, and those within an ion's own shell, which colour many such crystals, are missing.", "The onsets share the error of HSE06's gap. In our one test on a magnet of a 4d or 5d metal HSE06's gap was about 2 eV wider than the measured one, and in 44 magnetic insulators of 3d metals it missed by 0.7 eV on average.", "The remaining notes are on the crystal's structure and ground state.", "Without a U, the gap in r²SCAN+rVV10 of a compound with moments on an open d shell can be several times too narrow.", "r²SCAN+rVV10 can choose the wrong magnetic order, or give one to a crystal that really has none."], "caution": "Some of these results are doubtful; see the notes after them.", "values": {"refractive_index_at_long_wavelengths": 1.79, "electronic_permittivity": 3.19, "refractive_index_at_589_nm": 1.83, "refractive_index_at_589_nm_by_polarisation": {"at 50° from a": 1.69, "at 39° from c": 1.88, "at 3° from b": 1.91}, "birefringence_at_long_wavelengths": 0.18, "birefringence_at_589_nm": 0.214, "abbe_number": 23, "onset_of_direct_absorption_at_1_per_μm_eV": 3.34, "onset_above_band_gap_eV": 0.11, "onset_of_direct_absorption_at_10_per_μm_eV": 3.69, "direct_absorption_at_589_nm_per_μm": 0, "efficiency_of_an_ideal_solar_cell_0.5_μm_thick_by_direct_absorption_percent": 1.3}, "structure": {"cell": {"a": 11.186, "b": 6.862, "c": 5.602, "beta": 101.32}, "sites": [["Rb", "4i", 0.3306, 0, 0.6742], ["Tc", "2a", 0, 0, 0], ["Cl", "8j", 0.0947, 0.2448, 0.8056], ["F", "4i", 0.1399, 0, 0.2668]], "relaxed_in": "r²SCAN+rVV10", "starting_structure": "a calculated one from the Alexandria database"}, "ground_state": {"method": "r²SCAN+rVV10", "program": "dft", "energy_above_hull_meV_per_atom": 45, "magnetic_order": "antiferromagnetic"}, "notes_on_the_results": {"notes": ["Every transition is moved up by 1.28 eV, which makes the least direct gap 3.23 eV, as in HSE06. That is also its band gap, to within 0.02 eV.", "The transition across r²SCAN+rVV10's least direct gap is forbidden or nearly so: its Kane energy 2|p|²/m is under 0.01 eV. No transition at that point up to 3.0 eV higher has a mean Kane energy of 1 eV.", "Some polarisation reaches 1 per μm at 3.31 eV, but from 3.41 to 3.64 eV none does, and only at 4.23 eV do they all. The first polarisation lies at 19° from c and the last at 41° from c, 52° apart. In between, the strongest absorption falls back to 0.00 per μm, at 3.59 eV.", "Up to 10 eV, the mean ε₂, smoothed by 0.1 eV, has 8 peaks, of which the lowest in energy and the most prominent are 0.54 at 3.7 eV, 3.2 at 6.4 eV, 2.7 at 7.3 eV and 2.2 at 8.9 eV.", "A weaker band lies below the main absorption, and the onset at 1 per μm may be either's."]}, "run_times": {"this_property": ["HSE06 single point with band energies (18 atoms, 18 k-points, bands at 8 k-points, spin-polarised): 66 s on 16 vCPUs (Intel Xeon).", "r²SCAN+rVV10 single point with independent-particle optics (18 atoms, 126 k-points, 163 bands, k·p interpolation between the k-points, spin-polarised): 2.0 min on 16 vCPUs (Intel Xeon).", "r²SCAN+rVV10 single point with independent-particle optics (18 atoms, 126 k-points, 1 k-point for the optics, 41 empty bands, spin-polarised): 4.1 min on 16 vCPUs (Intel Xeon).", "Together these used 1.9 vCPU-hours."]}}